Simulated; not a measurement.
{"formula": "La2Mg4IrPd", "space_group": "Amm2", "property": "Bader charges", "method": {"name": "r²SCAN, with Bader's analysis of the density", "program": "our DFT code", "known_error": "In our tests on over 100 crystals, our DFT code's and VASP's mean charges of an element differed by 0.01 e in the median, and by about 0.3 e at most, in perchlorates, where our DFT code's match a calculation with all the electrons."}, "notes": ["Sites are numbered by element in the order of the structure's list, and are given only where an element's atoms differ by 0.05 e or more.", "A Bader charge is not an oxidation state: in a salt it's usually smaller, and in an alloy it also counts how the atoms share the space.", "Our own script averages the atoms' charges, and gives any maximum of the density on a bond between two like atoms of a non-metal or metalloid to those atoms.", "Electrons between the atoms, as in an electride, count as an atom's unless the density has a maximum there.", "The values leave out spin–orbit coupling."], "structure": {"cell": {"a": 8.404, "b": 4.247, "c": 10.45}, "sites": [["La", "2a", 0, 0, 0], ["La", "2b", 0.5, 0, 0.1242], ["Mg", "4c", 0.1908, 0, 0.7204], ["Mg", "4c", 0.3012, 0, 0.4076], ["Ir", "2a", 0, 0, 0.2901], ["Pd", "2b", 0.5, 0, 0.8401]], "relaxed_in": "r²SCAN", "starting_structure": "a calculated one from the Open Quantum Materials Database"}, "values": {"mean_charges_e": {"La": 1.19, "Mg": 1.02, "Ir": -3.55, "Pd": -2.89}, "charges_of_unlike_sites_e": {"Mg1": 1.05, "Mg2": 0.98}, "mean_basin_volumes_Å3": {"La": 26.2, "Mg": 12.3, "Ir": 44.7, "Pd": 40.2}}, "ground_state": {"method": "r²SCAN", "program": "our DFT code", "energy_above_hull_meV_per_atom": 1, "magnetic_order": "none"}, "run_times": {"this_property": ["Our DFT code, r²SCAN single point with Bader charges (8 atoms, 480 k-points): 35 s on 4 vCPUs (AMD EPYC)."]}}